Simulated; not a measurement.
{"series": "recombinative desorption, as the site changes (reaction: Cl* + H* → HCl(g); crystal: Ge; face: (001)-2×1; cover of the other sites: none; strain: strained by +1.5% in its plane)", "what_changes": "the site", "about": "These values are gathered from the members' own records, and the series may have further members that aren't given here. A pair of members is compared in the methods that have both. The methods disagree on it if two put it in opposite orders, each by more than any stated margin, and it's otherwise too close to tell if one is within that margin. Signs are counted likewise. A percentage is null where the mean size is within the margin. Agreement between methods doesn't show that they're right.", "quantities": [{"quantity": "the barrier from the lowest earlier minimum on the surface to the saddle, in eV", "methods_and_checks": ["Plane-wave PAW DFT on slabs in the DFT code, with no zero-point terms. A learned potential proposed the structures, r²SCAN+rVV10 converged them, and any other method is a single point on those. This sort of step missed our check against measurements. Against 6 measured barriers to the desorption of H₂ from Si, Ge and diamond, and of HCl and HBr from Ge, with zero-point terms added and the lowest of our mechanisms for each, r²SCAN+rVV10 was off by 0.33 eV on average (15% of their mean size), and too high in 4. On the same structures the error was 0.34 eV (15%) in HSE06-D3(BJ), 0.43 eV (19%) in rev-vdW-DF2, 0.49 eV (21%) in RPBE. Of 8 differences over 0.3 eV between those cases, r²SCAN+rVV10 had the right sign in 8, and was off by 0.63 eV (39%) on average. Most of the references rest on desorption peaks with an assumed prefactor, and are uncertain by about 15%. The largest misses, on diamond, are each for one mechanism. RPBE has no dispersion term, so can put a state that dispersion binds, as it does a large adsorbed molecule, far too high. The methods' agreement is therefore also counted without it."], "members": [{"member": "at neighbouring atoms of two dimers in one row (Ge–Cl and Ge–H)", "r²SCAN+rVV10": 1.43, "HSE06-D3(BJ)": 1.42, "rev-vdW-DF2": 1.2, "RPBE": 1.24}, {"member": "at the two atoms of one dimer (Ge–Cl and Ge–H)", "r²SCAN+rVV10": 1.64, "HSE06-D3(BJ)": 1.61, "rev-vdW-DF2": 1.37, "RPBE": 1.38}], "agreement": {"margin": 0.03, "all methods but RPBE": {"on_each_member's_sign": {"agree": 2, "disagree": 0}, "on_each_pair's_order": {"agree": 1, "disagree": 0}}, "all methods": {"on_each_member's_sign": {"agree": 2, "disagree": 0}, "on_each_pair's_order": {"agree": 1, "disagree": 0}}, "HSE06-D3(BJ) against r²SCAN+rVV10": {"on_each_member's_sign": {"agree": 2, "disagree": 0}, "on_each_pair's_order": {"agree": 1, "disagree": 0}, "mean_difference": -0.02, "mean_absolute_difference_as_percent_of_the_mean_size": 1.3, "mean_absolute_difference_in_changes_between_members_as_percent_of_their_mean_size": 9.5}, "rev-vdW-DF2 against r²SCAN+rVV10": {"on_each_member's_sign": {"agree": 2, "disagree": 0}, "on_each_pair's_order": {"agree": 1, "disagree": 0}, "mean_difference": -0.25, "mean_absolute_difference_as_percent_of_the_mean_size": 16.3, "mean_absolute_difference_in_changes_between_members_as_percent_of_their_mean_size": 19.0}, "RPBE against r²SCAN+rVV10": {"on_each_member's_sign": {"agree": 2, "disagree": 0}, "on_each_pair's_order": {"agree": 1, "disagree": 0}, "mean_difference": -0.225, "mean_absolute_difference_as_percent_of_the_mean_size": 14.7, "mean_absolute_difference_in_changes_between_members_as_percent_of_their_mean_size": 33.3}}}, {"quantity": "the largest rise on the whole way from the reactants to the products, any desorption included, in eV", "methods_and_checks": ["Plane-wave PAW DFT on slabs in the DFT code, with no zero-point terms. A learned potential proposed the structures, r²SCAN+rVV10 converged them, and any other method is a single point on those. This sort of step missed our check against measurements. Against 6 measured barriers to the desorption of H₂ from Si, Ge and diamond, and of HCl and HBr from Ge, with zero-point terms added and the lowest of our mechanisms for each, r²SCAN+rVV10 was off by 0.33 eV on average (15% of their mean size), and too high in 4. On the same structures the error was 0.34 eV (15%) in HSE06-D3(BJ), 0.43 eV (19%) in rev-vdW-DF2, 0.49 eV (21%) in RPBE. Of 8 differences over 0.3 eV between those cases, r²SCAN+rVV10 had the right sign in 8, and was off by 0.63 eV (39%) on average. Most of the references rest on desorption peaks with an assumed prefactor, and are uncertain by about 15%. The largest misses, on diamond, are each for one mechanism. RPBE has no dispersion term, so can put a state that dispersion binds, as it does a large adsorbed molecule, far too high. The methods' agreement is therefore also counted without it."], "members": [{"member": "at neighbouring atoms of two dimers in one row (Ge–Cl and Ge–H)", "r²SCAN+rVV10": 1.81, "HSE06-D3(BJ)": 1.73, "rev-vdW-DF2": 1.48, "RPBE": 1.24}, {"member": "at the two atoms of one dimer (Ge–Cl and Ge–H)", "r²SCAN+rVV10": 1.97, "HSE06-D3(BJ)": 1.91, "rev-vdW-DF2": 1.6, "RPBE": 1.38}], "agreement": {"margin": 0.03, "all methods but RPBE": {"on_each_member's_sign": {"agree": 2, "disagree": 0}, "on_each_pair's_order": {"agree": 1, "disagree": 0}}, "all methods": {"on_each_member's_sign": {"agree": 2, "disagree": 0}, "on_each_pair's_order": {"agree": 1, "disagree": 0}}, "HSE06-D3(BJ) against r²SCAN+rVV10": {"on_each_member's_sign": {"agree": 2, "disagree": 0}, "on_each_pair's_order": {"agree": 1, "disagree": 0}, "mean_difference": -0.07, "mean_absolute_difference_as_percent_of_the_mean_size": 3.7, "mean_absolute_difference_in_changes_between_members_as_percent_of_their_mean_size": 12.5}, "rev-vdW-DF2 against r²SCAN+rVV10": {"on_each_member's_sign": {"agree": 2, "disagree": 0}, "on_each_pair's_order": {"agree": 1, "disagree": 0}, "mean_difference": -0.35, "mean_absolute_difference_as_percent_of_the_mean_size": 18.5, "mean_absolute_difference_in_changes_between_members_as_percent_of_their_mean_size": 25.0}, "RPBE against r²SCAN+rVV10": {"on_each_member's_sign": {"agree": 2, "disagree": 0}, "on_each_pair's_order": {"agree": 1, "disagree": 0}, "mean_difference": -0.58, "mean_absolute_difference_as_percent_of_the_mean_size": 30.7, "mean_absolute_difference_in_changes_between_members_as_percent_of_their_mean_size": 12.5}}}, {"quantity": "the reaction energy, in eV", "methods_and_checks": ["Plane-wave PAW DFT on slabs in the DFT code, with no zero-point terms. A learned potential proposed the structures, r²SCAN+rVV10 converged them, and any other method is a single point on those. This sort of step missed our check against measurements. Against 6 measured barriers to the desorption of H₂ from Si, Ge and diamond, and of HCl and HBr from Ge, with zero-point terms added and the lowest of our mechanisms for each, r²SCAN+rVV10 was off by 0.33 eV on average (15% of their mean size), and too high in 4. On the same structures the error was 0.34 eV (15%) in HSE06-D3(BJ), 0.43 eV (19%) in rev-vdW-DF2, 0.49 eV (21%) in RPBE. Of 8 differences over 0.3 eV between those cases, r²SCAN+rVV10 had the right sign in 8, and was off by 0.63 eV (39%) on average. Most of the references rest on desorption peaks with an assumed prefactor, and are uncertain by about 15%. The largest misses, on diamond, are each for one mechanism. RPBE has no dispersion term, so can put a state that dispersion binds, as it does a large adsorbed molecule, far too high. The methods' agreement is therefore also counted without it."], "members": [{"member": "at neighbouring atoms of two dimers in one row (Ge–Cl and Ge–H)", "r²SCAN+rVV10": 1.81, "HSE06-D3(BJ)": 1.73, "rev-vdW-DF2": 1.48, "RPBE": 1.17}, {"member": "at the two atoms of one dimer (Ge–Cl and Ge–H)", "r²SCAN+rVV10": 1.97, "HSE06-D3(BJ)": 1.91, "rev-vdW-DF2": 1.6, "RPBE": 1.29}], "agreement": {"margin": 0.03, "all methods but RPBE": {"on_each_member's_sign": {"agree": 2, "disagree": 0}, "on_each_pair's_order": {"agree": 1, "disagree": 0}}, "all methods": {"on_each_member's_sign": {"agree": 2, "disagree": 0}, "on_each_pair's_order": {"agree": 1, "disagree": 0}}, "HSE06-D3(BJ) against r²SCAN+rVV10": {"on_each_member's_sign": {"agree": 2, "disagree": 0}, "on_each_pair's_order": {"agree": 1, "disagree": 0}, "mean_difference": -0.07, "mean_absolute_difference_as_percent_of_the_mean_size": 3.7, "mean_absolute_difference_in_changes_between_members_as_percent_of_their_mean_size": 12.5}, "rev-vdW-DF2 against r²SCAN+rVV10": {"on_each_member's_sign": {"agree": 2, "disagree": 0}, "on_each_pair's_order": {"agree": 1, "disagree": 0}, "mean_difference": -0.35, "mean_absolute_difference_as_percent_of_the_mean_size": 18.5, "mean_absolute_difference_in_changes_between_members_as_percent_of_their_mean_size": 25.0}, "RPBE against r²SCAN+rVV10": {"on_each_member's_sign": {"agree": 2, "disagree": 0}, "on_each_pair's_order": {"agree": 1, "disagree": 0}, "mean_difference": -0.66, "mean_absolute_difference_as_percent_of_the_mean_size": 34.9, "mean_absolute_difference_in_changes_between_members_as_percent_of_their_mean_size": 25.0}}}]}